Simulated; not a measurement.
{"material": "TiCu₂Al on diamond(110)", "family": "contacts to diamond", "design": {"semiconductor": "diamond", "face": "(110)", "contact": "TiCu2Al", "termination": null}, "name": "TiCu₂Al on diamond(110)", "semiconductor": "diamond", "semiconductor_face": "(110)", "contact": "TiCu2Al", "contact_structure": "relaxed from COD 1541231", "contact_space_group": "Fm-3m", "spin": "none, so any magnetic order is left out", "terminating_element": null, "segregated_element": null, "method": "Periodic cells of alternating semiconductor and contact, each with two interfaces and its own orientation of the contact, which takes the strain. The learned potential PET-MAD chose each cell's endings and arrangement. Our DFT code then relaxed all but the semiconductor's middle in r²SCAN (PAW, 480 eV). A barrier joins r²SCAN's Fermi level to the bulk's HSE06 band edges through the electrostatic potential in that middle, with spin–orbit coupling in the valence edge. It and the interface energy are means of the cell's two interfaces. The interface energy is against the bulk semiconductor and the strained contact, whose strain energy is the learned potential's, at the chemical potentials given, and against the pure element for any added atoms. A relaxation has settled once its forces are under 0.12 eV/Å and the next step promises under 0.03 eV, or once they are under 0.35 eV/Å and two steps have gained under 0.03 eV.", "check_against_measurements": {"summary": "This method failed its comparison with measurements on such contacts. Against published hole barriers of 38 contacts on bare or terminated diamond, it was 0.62 eV off (root mean square), and 0.31 eV too high on average. The difference between two contacts or terminations was 0.66 eV off, which ties with the 0.67 eV of predicting none. Compounds and interface energies are unchecked. That comparison came before terminated faces were made to keep their order, and a rerun of most of those cases was no better. The calculated gap is 5.30 eV, against a measured 5.47 (as quoted by Baumann and Nemanich, Journal of Applied Physics 83, 2072, 1998). So these values are this method's, and aren't known to be a real contact's.", "properties": {}}, "notes": ["with one cell, the barrier is that of the arrangement found, and another search could give a different one", "every interface is clean and at 0 K; the search lets the outer 3 to 4 Å of each crystal mix, which for a reactive metal can take up most or all of the contact, as that may be only 11 Å thick", "the search is short and can miss the lowest arrangement, and the barriers have no image lowering or band bending", "the k-mesh is shifted to leave out the zone's centre, so states at a band's very edge aren't sampled; a negative barrier means that the Fermi level lies in the band, and its size is rough", "VASP supplied the band edges' small steps from the k-mesh to the true extrema, and the spin–orbit shift"], "electron_barrier_eV": 4.45, "hole_barrier_eV": 0.84, "hse06_band_gap_eV": 5.3, "interface_energy_J_per_m2": 2.92, "values_are": "means over the cells", "cells_without_a_result": 0, "barrier_standard_error_eV": 0.14, "barrier_standard_error_is": "from the 0.14 eV by which such a contact's cells usually scatter", "chemical_potentials_against_the_elements_eV": {"C": 0.0, "Ti": -0.46, "Cu": -0.23, "Al": -0.46}, "cells": [{"contact_face": "(100)", "contact_strains_percent": [3.1, -2.8], "area_angstrom2": 53.8, "formula": "C144Al15Cu24Ti15", "electron_barrier_eV": 4.45, "hole_barrier_eV": 0.84, "interface_energy_J_per_m2": 2.92, "k_mesh": [6, 2, 1], "largest_force_eV_per_angstrom": 0.221, "relaxation_settled": true, "thickest_mixed_layer_angstrom": 0.0, "contact_atoms": 54, "contact_atoms_over_3.6_angstrom_from_the_semiconductors": 32, "structure_from_the_learned_potential": {"lattice_angstrom": [[2.518, 3.561, 0.0], [-10.071, 7.121, 0.0], [-4.002, 5.01, 29.24]], "species": ["Al", "Ti", "Al", "Al", "Ti", "Ti", "Cu", "Cu", "Cu", "Cu", "Cu", "Cu", "Ti", "Al", "Al", "Al", "Ti", "Ti", "C", "C", "C", "C", "C", "C", "C", "C", "C", "C", "C", "C", "C", "C", "C", "C", "C", "C", "C", "C", "C", "C", "C", "C", "C", "C", "C", "C", "C", "C", "C", "C", "C", "C", "C", "C", "C", "C", "C", "C", "C", "C", "C", "C", "C", "C", "C", "C", "C", "C", "C", "C", "C", "C", "C", "C", "C", "C", "C", "C", "C", "C", "C", "C", "C", "C", "C", "C", "C", "C", "C", "C", "C", "C", "C", "C", "C", "C", "C", "C", "C", "C", "C", "C", "C", "C", "C", "C", "C", "C", "C", "C", "C", "C", "C", "C", "C", "C", "C", "C", "C", "C", "C", "C", "C", "C", "C", "C", "C", "C", "C", "C", "C", "C", "C", "C", "C", "C", "C", "C", "C", "C", "C", "C", "C", "C", "C", "C", "C", "C", "C", "C", "C", "C", "C", "C", "C", "C", "C", "C", "C", "C", "C", "C", "Ti", "Ti", "Al", "Al", "Al", "Ti", "Cu", "Cu", "Cu", "Cu", "Cu", "Cu", "Ti", "Ti", "Al", "Al", "Ti", "Al", "Cu", "Cu", "Cu", "Cu", "Cu", "Cu", "Ti", "Ti", "Ti", "Al", "Al", "Al", "Cu", "Cu", "Cu", "Cu", "Cu", "Cu"], "cartesian_positions_angstrom": [[-6.765, 6.02, -11.702], [-7.258, 8.918, -11.648], [-0.122, 1.204, -11.63], [-3.473, 3.525, -11.617], [-3.857, 6.573, -11.619], [-0.555, 4.153, -11.579], [-5.461, 7.899, -10.225], [-5.081, 4.796, -10.216], [-8.518, 7.076, -10.219], [1.131, 2.977, -10.178], [-2.287, 5.268, -10.145], [-1.803, 2.358, -10.111], [-6.646, 6.076, -8.692], [-7.336, 8.843, -8.689], [-3.866, 6.732, -8.578], [-0.508, 4.096, -8.531], [-0.056, 1.097, -8.528], [-3.614, 3.529, -8.486], [-3.768, 5.278, -6.952], [-5.05, 6.151, -6.944], [-0.018, 2.663, -6.932], [-1.245, 5.368, -6.942], [1.264, 1.838, -6.936], [-2.519, 6.2, -6.934], [-7.556, 9.868, -6.935], [-6.3, 8.975, -6.918], [-1.274, 1.802, -6.889], [-2.517, 2.66, -6.872], [-7.554, 6.204, -6.86], [-6.302, 5.328, -6.852], [-6.301, 8.009, -5.701], [-5.044, 7.114, -5.702], [-0.001, 3.582, -5.68], [-8.805, 8.033, -5.683], [-3.776, 7.977, -5.672], [-1.263, 4.452, -5.672], [-7.553, 7.146, -5.669], [-2.514, 7.106, -5.667], [0.007, 0.033, -5.664], [-3.772, 4.435, -5.667], [1.264, 4.458, -5.656], [-2.518, 3.565, -5.646], [-5.04, 6.229, -4.42], [-6.284, 8.91, -4.416], [-7.551, 9.795, -4.407], [-0.007, 2.675, -4.413], [-7.543, 6.237, -4.41], [1.257, 1.787, -4.413], [-6.294, 5.33, -4.403], [-3.78, 5.337, -4.412], [-2.52, 6.226, -4.407], [-1.26, 5.345, -4.404], [-1.263, 1.778, -4.397], [-2.515, 2.674, -4.394], [-7.553, 7.121, -3.147], [-6.294, 8.011, -3.147], [-2.518, 7.121, -3.147], [-3.777, 4.451, -3.147], [-5.036, 7.121, -3.147], [-3.777, 8.011, -3.147], [-2.518, 3.561, -3.147], [-1.259, 4.451, -3.147], [-7.553, 10.682, -3.147], [-8.812, 8.011, -3.147], [0.0, 3.561, -3.147], [-1.259, 0.89, -3.147], [-6.294, 8.902, -1.888], [-7.553, 6.231, -1.888], [-3.777, 5.341, -1.888], [-2.518, 6.231, -1.888], [-6.294, 5.341, -1.888], [-5.036, 6.231, -1.888], [-1.259, 5.341, -1.888], [-2.518, 2.67, -1.888], [-8.812, 8.902, -1.888], [-7.553, 9.792, -1.888], [-1.259, 1.78, -1.888], [0.0, 2.67, -1.888], [-7.553, 7.121, -0.629], [-6.294, 8.011, -0.629], [-2.518, 7.121, -0.629], [-3.777, 4.451, -0.629], [-5.036, 7.121, -0.629], [-3.777, 8.011, -0.629], [-2.518, 3.561, -0.629], [-1.259, 4.451, -0.629], [-7.553, 10.682, -0.629], [-8.812, 8.011, -0.629], [0.0, 3.561, -0.629], [1.259, 4.451, -0.629], [-6.294, 8.902, 0.629], [-7.553, 6.231, 0.629], [-3.777, 5.341, 0.629], [-2.518, 6.231, 0.629], [-6.294, 5.341, 0.629], [-5.036, 6.231, 0.629], [-1.259, 5.341, 0.629], [-2.518, 2.67, 0.629], [-8.812, 8.902, 0.629], [-7.553, 9.792, 0.629], [-1.259, 1.78, 0.629], [0.0, 2.67, 0.629], [-7.553, 7.121, 1.888], [-6.294, 8.011, 1.888], [-2.518, 7.121, 1.888], [-3.777, 4.451, 1.888], [-5.036, 7.121, 1.888], [-3.777, 8.011, 1.888], [-2.518, 3.561, 1.888], [-1.259, 4.451, 1.888], [-7.553, 10.682, 1.888], [-8.812, 8.011, 1.888], [0.0, 3.561, 1.888], [1.259, 4.451, 1.888], [-6.294, 8.902, 3.147], [-7.553, 6.231, 3.147], [-3.777, 5.341, 3.147], [-2.518, 6.231, 3.147], [-6.294, 5.341, 3.147], [-5.036, 6.231, 3.147], [-1.259, 5.341, 3.147], [-2.518, 2.67, 3.147], [-8.812, 8.902, 3.147], [-7.553, 9.792, 3.147], [-1.259, 1.78, 3.147], [0.0, 2.67, 3.147], [-5.042, 7.118, 4.391], [-6.295, 8.011, 4.395], [-7.554, 7.121, 4.408], [-1.254, 4.464, 4.405], [-3.772, 4.454, 4.408], [-8.818, 8.004, 4.408], [-3.782, 8.008, 4.407], [-5.036, 3.569, 4.407], [0.0, 3.558, 4.403], [-7.562, 10.675, 4.416], [1.254, 4.454, 4.419], [-2.508, 3.565, 4.419], [-5.047, 6.23, 5.646], [-6.298, 8.892, 5.655], [-3.786, 5.365, 5.661], [-1.259, 5.382, 5.668], [-7.558, 9.755, 5.67], [-7.558, 6.218, 5.673], [0.002, 2.653, 5.671], [-6.302, 5.344, 5.672], [-8.82, 8.879, 5.678], [-2.522, 6.25, 5.667], [-2.509, 2.683, 5.703], [-1.252, 1.792, 5.703], [-1.254, 4.472, 6.851], [-0.002, 3.598, 6.856], [-5.049, 7.133, 6.87], [-6.294, 7.985, 6.885], [1.259, 4.385, 6.92], [-7.549, 7.123, 6.937], [-8.824, 7.959, 6.935], [-7.558, 10.609, 6.938], [-3.8, 7.983, 6.935], [-5.039, 3.597, 6.932], [-2.507, 3.648, 6.944], [-3.789, 4.522, 6.948], [-3.945, 6.271, 8.483], [-7.504, 8.714, 8.518], [-7.051, 5.7, 8.527], [-3.692, 3.09, 8.584], [-0.226, 0.975, 8.687], [-0.906, 3.745, 8.693], [-5.761, 7.442, 10.112], [-5.281, 4.533, 10.143], [-8.696, 6.826, 10.177], [0.96, 2.731, 10.219], [-2.478, 5.015, 10.218], [-2.096, 1.917, 10.226], [-7.01, 5.65, 11.573], [-3.707, 3.237, 11.615], [-4.093, 6.277, 11.618], [-7.442, 8.601, 11.626], [-0.308, 0.889, 11.643], [-0.795, 3.791, 11.701], [0.963, 2.67, 13.11], [-5.77, 7.43, 13.072], [-2.46, 5.034, 13.105], [-2.028, 2.041, 13.169], [-8.702, 6.796, 13.131], [-5.355, 4.47, 13.13], [-7.449, 8.573, 14.619], [-4.119, 6.241, 14.616], [-0.746, 3.848, 14.618], [-0.304, 0.878, 14.62], [-7.044, 5.628, 14.619], [-3.709, 3.257, 14.618], [-8.732, 6.783, 16.11], [-5.384, 4.458, 16.102], [-1.982, 2.098, 16.069], [0.968, 2.662, 16.134], [-5.798, 7.384, 16.165], [-2.457, 5.025, 16.127]]}, "structure_relaxed_in_r2scan": {"lattice_angstrom": [[2.518, 3.561, 0.0], [-10.071, 7.121, 0.0], [-4.171, 4.584, 29.223]], "species": ["Al", "Ti", "Al", "Al", "Ti", "Ti", "Cu", "Cu", "Cu", "Cu", "Cu", "Cu", "Ti", "Al", "Al", "Al", "Ti", "Ti", "C", "C", "C", "C", "C", "C", "C", "C", "C", "C", "C", "C", "C", "C", "C", "C", "C", "C", "C", "C", "C", "C", "C", "C", "C", "C", "C", "C", "C", "C", "C", "C", "C", "C", "C", "C", "C", "C", "C", "C", "C", "C", "C", "C", "C", "C", "C", "C", "C", "C", "C", "C", "C", "C", "C", "C", "C", "C", "C", "C", "C", "C", "C", "C", "C", "C", "C", "C", "C", "C", "C", "C", "C", "C", "C", "C", "C", "C", "C", "C", "C", "C", "C", "C", "C", "C", "C", "C", "C", "C", "C", "C", "C", "C", "C", "C", "C", "C", "C", "C", "C", "C", "C", "C", "C", "C", "C", "C", "C", "C", "C", "C", "C", "C", "C", "C", "C", "C", "C", "C", "C", "C", "C", "C", "C", "C", "C", "C", "C", "C", "C", "C", "C", "C", "C", "C", "C", "C", "C", "C", "C", "C", "C", "C", "Ti", "Ti", "Al", "Al", "Al", "Ti", "Cu", "Cu", "Cu", "Cu", "Cu", "Cu", "Ti", "Ti", "Al", "Al", "Ti", "Al", "Cu", "Cu", "Cu", "Cu", "Cu", "Cu", "Ti", "Ti", "Ti", "Al", "Al", "Al", "Cu", "Cu", "Cu", "Cu", "Cu", "Cu"], "cartesian_positions_angstrom": [[-6.613, 6.291, -11.701], [-7.098, 9.168, -11.64], [-0.024, 1.415, -11.638], [-3.411, 3.7, -11.605], [-3.744, 6.785, -11.519], [-0.493, 4.369, -11.552], [-5.246, 8.26, -10.198], [-4.983, 4.998, -10.19], [-8.37, 7.35, -10.238], [1.215, 3.174, -10.232], [-2.272, 5.362, -10.09], [-1.709, 2.575, -10.121], [-6.498, 6.496, -8.636], [-7.164, 9.157, -8.759], [-3.823, 7.206, -8.373], [-0.354, 4.161, -8.454], [0.029, 1.269, -8.548], [-3.556, 3.603, -8.407], [-3.758, 5.289, -6.939], [-5.03, 6.167, -6.936], [-0.013, 2.662, -6.911], [-1.224, 5.389, -6.957], [1.257, 1.841, -6.895], [-2.515, 6.212, -6.932], [-7.556, 9.81, -6.897], [-6.308, 8.909, -6.891], [-1.268, 1.803, -6.885], [-2.483, 2.675, -6.859], [-7.562, 6.162, -6.882], [-6.298, 5.316, -6.91], [-6.305, 7.978, -5.686], [-5.038, 7.096, -5.684], [0.0, 3.583, -5.671], [-8.807, 8.017, -5.679], [-3.778, 7.973, -5.672], [-1.25, 4.46, -5.669], [-7.56, 7.113, -5.683], [-2.512, 7.106, -5.665], [0.007, 0.028, -5.67], [-3.769, 4.44, -5.657], [1.263, 4.45, -5.662], [-2.505, 3.582, -5.649], [-5.038, 6.222, -4.406], [-6.292, 8.897, -4.412], [-7.547, 9.794, -4.41], [-0.001, 2.673, -4.406], [-7.553, 6.225, -4.41], [1.263, 1.788, -4.408], [-6.295, 5.332, -4.414], [-3.777, 5.337, -4.404], [-2.519, 6.227, -4.399], [-1.254, 5.353, -4.408], [-1.256, 1.78, -4.4], [-2.506, 2.677, -4.396], [-7.553, 7.121, -3.147], [-6.294, 8.011, -3.147], [-2.518, 7.121, -3.147], [-3.777, 4.451, -3.147], [-5.036, 7.121, -3.147], [-3.777, 8.011, -3.147], [-2.518, 3.561, -3.147], [-1.259, 4.451, -3.147], [-7.553, 10.682, -3.147], [-8.812, 8.011, -3.147], [0.0, 3.561, -3.147], [-1.259, 0.89, -3.147], [-6.294, 8.902, -1.888], [-7.553, 6.231, -1.888], [-3.777, 5.341, -1.888], [-2.518, 6.231, -1.888], [-6.294, 5.341, -1.888], [-5.036, 6.231, -1.888], [-1.259, 5.341, -1.888], [-2.518, 2.67, -1.888], [-8.812, 8.902, -1.888], [-7.553, 9.792, -1.888], [-1.259, 1.78, -1.888], [0.0, 2.67, -1.888], [-7.553, 7.121, -0.629], [-6.294, 8.011, -0.629], [-2.518, 7.121, -0.629], [-3.777, 4.451, -0.629], [-5.036, 7.121, -0.629], [-3.777, 8.011, -0.629], [-2.518, 3.561, -0.629], [-1.259, 4.451, -0.629], [-7.553, 10.682, -0.629], [-8.812, 8.011, -0.629], [0.0, 3.561, -0.629], [1.259, 4.451, -0.629], [-6.294, 8.902, 0.629], [-7.553, 6.231, 0.629], [-3.777, 5.341, 0.629], [-2.518, 6.231, 0.629], [-6.294, 5.341, 0.629], [-5.036, 6.231, 0.629], [-1.259, 5.341, 0.629], [-2.518, 2.67, 0.629], [-8.812, 8.902, 0.629], [-7.553, 9.792, 0.629], [-1.259, 1.78, 0.629], [0.0, 2.67, 0.629], [-7.553, 7.121, 1.888], [-6.294, 8.011, 1.888], [-2.518, 7.121, 1.888], [-3.777, 4.451, 1.888], [-5.036, 7.121, 1.888], [-3.777, 8.011, 1.888], [-2.518, 3.561, 1.888], [-1.259, 4.451, 1.888], [-7.553, 10.682, 1.888], [-8.812, 8.011, 1.888], [0.0, 3.561, 1.888], [1.259, 4.451, 1.888], [-6.294, 8.902, 3.147], [-7.553, 6.231, 3.147], [-3.777, 5.341, 3.147], [-2.518, 6.231, 3.147], [-6.294, 5.341, 3.147], [-5.036, 6.231, 3.147], [-1.259, 5.341, 3.147], [-2.518, 2.67, 3.147], [-8.812, 8.902, 3.147], [-7.553, 9.792, 3.147], [-1.259, 1.78, 3.147], [0.0, 2.67, 3.147], [-5.043, 7.115, 4.395], [-6.295, 8.009, 4.4], [-7.556, 7.121, 4.406], [-1.255, 4.457, 4.412], [-3.775, 4.453, 4.403], [-8.818, 8.01, 4.41], [-3.78, 8.001, 4.408], [-5.034, 3.563, 4.402], [0.004, 3.565, 4.41], [-7.559, 10.682, 4.409], [1.258, 4.458, 4.413], [-2.514, 3.569, 4.408], [-5.049, 6.214, 5.65], [-6.301, 8.9, 5.661], [-3.787, 5.352, 5.654], [-1.261, 5.378, 5.67], [-7.56, 9.764, 5.668], [-7.555, 6.206, 5.668], [0.003, 2.675, 5.683], [-6.302, 5.332, 5.669], [-8.817, 8.898, 5.682], [-2.526, 6.246, 5.667], [-2.515, 2.69, 5.684], [-1.249, 1.81, 5.691], [-1.254, 4.475, 6.906], [0.007, 3.625, 6.883], [-5.07, 7.119, 6.86], [-6.288, 7.984, 6.882], [1.27, 4.435, 6.892], [-7.544, 7.128, 6.91], [-8.815, 7.95, 6.897], [-7.553, 10.656, 6.899], [-3.81, 7.962, 6.955], [-5.035, 3.582, 6.932], [-2.522, 3.624, 6.934], [-3.793, 4.506, 6.937], [-3.987, 6.195, 8.406], [-7.575, 8.54, 8.541], [-7.177, 5.64, 8.458], [-3.722, 2.597, 8.37], [-0.356, 0.666, 8.75], [-1.049, 3.32, 8.644], [-5.822, 7.248, 10.116], [-5.262, 4.441, 10.096], [-8.755, 6.631, 10.229], [0.844, 2.479, 10.235], [-2.544, 4.833, 10.197], [-2.286, 1.55, 10.189], [-7.037, 5.451, 11.548], [-3.773, 3.035, 11.517], [-4.12, 6.12, 11.601], [-7.51, 8.401, 11.634], [-0.428, 0.659, 11.634], [-0.911, 3.531, 11.703], [0.879, 2.424, 13.104], [-5.825, 7.239, 13.029], [-2.536, 4.836, 13.074], [-2.134, 1.825, 13.154], [-8.766, 6.589, 13.11], [-5.376, 4.287, 13.113], [-7.509, 8.347, 14.618], [-4.187, 6.059, 14.601], [-0.812, 3.645, 14.611], [-0.378, 0.662, 14.614], [-7.107, 5.422, 14.608], [-3.762, 3.067, 14.606], [-8.836, 6.558, 16.1], [-5.452, 4.256, 16.109], [-2.003, 1.902, 16.071], [0.914, 2.457, 16.144], [-5.872, 7.166, 16.189], [-2.5, 4.867, 16.119]]}}], "notes_on_the_results": {"notes": ["the chemical potentials given are in the middle of the range that the two crystals allow; the search could add or remove atoms at those, as if from a reservoir, and the interface energy includes what that gained; had the two crystals been their only source, with pure elements left over, the same cells would give about 3.1 J/m², or less if those elements reacted in turn"]}, "run_times": ["structure search with the learned potential PET-MAD, 2 runs (100 to 198 atoms): 470 to 767 s each on 16 vCPUs (Intel Xeon).", "r²SCAN relaxation in our DFT code (198 atoms): 668 s on 16 vCPUs (AMD EPYC).", "r²SCAN single point in our DFT code (198 atoms): 505 s on 16 vCPUs (Intel Xeon)."]}